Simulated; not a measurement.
{"formula": "LiOH", "space_group": "P4/nmm", "property": "relaxed structure and ground state", "method": {"name": "HSEsol", "program": "dft", "in_general": "The crystal is relaxed with density functional theory in a plane-wave PAW code, using HSEsol, a hybrid of PBEsol with a quarter of exact exchange at short range, with spin. DFT starts from a learned potential's guess (PET-MAD or PET-OMat) where that lies near the starting structure, and from the starting structure too where the guess goes far. A few collinear magnetic orders are tried wherever a moment survives, and the relaxation keeps the starting symmetry unless such an order lowers it. All this is at 0 K, for perfectly ordered crystals, without zero-point energy, spin–orbit coupling, a Hubbard U or long-range dispersion forces. Here r²SCAN relaxes each crystal first and searches its magnetic orders. HSEsol then relaxes it again on a coarser k-mesh, and its energy is corrected to the usual mesh by the change that r²SCAN shows between the two. In HSE06, where we tested it, that leaves an error of about 2 meV per atom in an insulator, and up to 20 in a metal. Where both functionals give a crystal no moments and a gap of over 0.15 eV, and r²SCAN shows that the coarser mesh displaces its structure, that is corrected in the same way.", "caveats": ["HSEsol keeps HSE06's screening length, which HSE06's authors chose partly by its agreement with 13 solids' measured band gaps, and this crystal may have been among them."]}, "values": {"volume_Å3_per_atom": 8.78, "density_g_per_cm3": 1.51, "formation_energy_eV_per_atom": -1.64, "band_gap_eV": 5.91, "least_direct_gap_eV": 5.91, "magnetic_order": "none"}, "structure": {"origin_choice": 2, "cell": {"a": 3.487, "c": 4.331}, "sites": [["Li", "2a", 0.75, 0.25, 0], ["O", "2c", 0.25, 0.25, 0.1938], ["H", "2c", 0.25, 0.25, 0.4151]], "relaxed_in": "HSEsol", "starting_structure": "a measured one from the Crystallography Open Database", "before_relaxation": {"space_group": "P4/nmm", "origin_choice": 2, "cell": {"a": 3.546, "c": 4.334}, "sites": [["Li", "2a", 0.75, 0.25, 0], ["O", "2c", 0.25, 0.25, 0.1941], ["H", "2c", 0.25, 0.25, 0.4072]]}}, "measured": ["Measured at an unlisted temperature: a = 3.546 Å and c = 4.334 Å (Wyckoff, Crystal Structures, volume 1, 1963; COD 9008958). The relaxed volume is 3.4% smaller. In the measured cell, the relaxed fractional coordinates put every atom within 0.04 Å of its measured place."], "notes_on_the_results": {"notes": ["Relaxed LiOH: space group P4/nmm, 6 atoms in the primitive cell, 8.78 Å³ per atom, 1.51 g/cm³", "Neighbours: Li has 4 O at 1.94 Å [LiO₄, with angles of 101 and 129°]. O has 1 H at 0.96 Å and 4 Li at 1.94 Å. H has 1 O at 0.96 Å, and faces 4 O at 2.99 Å (O–H···O 124°, beyond van der Waals contact). The shortest Li–Li distance is 2.47 Å.", "The strongest bonds, judged by their lengths, form layers, and the shortest contact between those is H–H at 2.57 Å. Between atoms other than H it is O–O at 3.62 Å.", "Formation energy: −1.640 eV per atom, from bcc Li (space group Im-3m), O₂ molecules and H₂ molecules.", "Magnetism: no moments.", "r²SCAN had relaxed the crystal to 8.79 Å³ per atom.", "Band gap (HSEsol): 5.91 eV, direct, at Γ. On this structure r²SCAN's gap is 4.85 eV, and direct."]}, "run_times": {"this_calculation": ["r²SCAN single point, 3 runs (6 atoms): from 2 s (64 k-points) to 3 s (720 k-points) on 4 vCPUs (AMD EPYC), summing to 8 s.", "r²SCAN relaxation, 2 runs (6 atoms): 3 s (720 k-points, 2 steps) and 4 s (192 k-points, 9 steps) on 4 vCPUs (AMD EPYC).", "HSEsol relaxation (6 atoms, 64 k-points, 7 steps): 22 s on 16 vCPUs (Intel Xeon).", "r²SCAN single point with band energies, 2 runs (6 atoms, 192 k-points): 2 s (bands at 3 k-points) and 3 s (bands at 123 k-points) on 4 vCPUs (AMD EPYC).", "HSEsol single point (6 atoms, 108 k-points): 6 s on 16 vCPUs (Intel Xeon).", "Together these used 8.8 vCPU-minutes."]}}